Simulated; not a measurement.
{"formula": "LaCuW2O8", "space_group": "P-1", "property": "dielectric response", "method": {"name": "r²SCAN perturbation theory, at 0 K", "program": "dft", "known_error": "In our tests against measurements, in r²SCAN, electronic permittivities under 5, in transition metals' compounds, were typically 10% off (4 crystals), and static ones under 20 were 4% off (85, mostly measured at room temperature)."}, "notes": ["Our six compounds of Cu had electronic permittivities 15 to 38% too high.", "The indices and the reflectance, at normal incidence, hold well below the gap and above the vibrations, and the polarisability is by Clausius and Mossotti's relation. A single permittivity is a mean over directions, and the single index and the reflectance follow from the mean electronic permittivity. The principal indices are listed lowest first, and the birefringence is their spread.", "Tensors have x along a and y in the plane of a and b, and a Born tensor is that of the atom at its site's listed position, with a row for each direction of the field. An element's sites are numbered in the structure's order.", "The listed frequencies are harmonic, at Γ and transverse, with each degenerate set given once. Stability away from Γ wasn't calculated.", "The values leave out spin–orbit coupling.", "The remaining notes are on the crystal's structure and ground state.", "r²SCAN binds monovalent Cu in oxides too weakly against divalent Cu and the metal, by about 0.1 eV for each Cu atom in our test against measurement. So it makes Cu₂O unstable against CuO and Cu, though the real one is stable.", "r²SCAN puts Cu's and Ag's filled d levels too high, so such a compound's gap is typically 0.8 to 1.5 eV too narrow, and can close."], "caution": "Some of these results are doubtful; see the notes after them.", "values": {"static_permittivity": 14.9, "electronic_permittivity": 4.9, "ionic_permittivity": 10.0, "refractive_index": 2.21, "principal_refractive_indices": [2.051, 2.256, 2.327], "birefringence": 0.277, "reflectance_below_the_gap": 0.143, "electronic_polarisability_Å3_per_formula_unit": 22.0, "static_permittivity_tensor": [[14.0, 0.4, 0.5], [0.4, 15.8, -0.6], [0.5, -0.6, 15.0]], "electronic_permittivity_tensor": [[5.38, -0.03, 0.19], [-0.03, 5.08, 0.1], [0.19, 0.1, 4.25]], "born_charges_e": [{"site": "La", "mean": 5.12, "tensor": [[5.07, 0.61, -0.03], [0.41, 4.85, 0.05], [0.75, -0.08, 5.45]]}, {"site": "Cu", "mean": 0.76, "tensor": [[0.64, -0.03, -0.18], [0.13, 1.16, -0.02], [-0.1, 0.07, 0.48]]}, {"site": "W1", "mean": 5.55, "tensor": [[5.49, -0.24, 0.07], [-0.03, 5.51, -0.07], [-0.32, 0.19, 5.64]]}, {"site": "W2", "mean": 5.54, "tensor": [[5.78, -0.29, 0.63], [-0.8, 5.97, 0.61], [0.25, 0.39, 4.87]]}, {"site": "O1", "mean": -1.7, "tensor": [[-2.78, -0.47, 0.75], [-0.22, -1.06, 0.26], [0.6, 0.36, -1.27]]}, {"site": "O2", "mean": -2.52, "tensor": [[-2.88, 0.11, 0.06], [0.22, -2.43, -1.52], [-0.2, -1.22, -2.24]]}, {"site": "O3", "mean": -2.39, "tensor": [[-2.03, -0.62, -0.44], [-0.77, -3.39, -1.16], [-0.76, -1.25, -1.75]]}, {"site": "O4", "mean": -1.87, "tensor": [[-0.99, -0.13, 0.69], [-0.32, -2.0, 1.47], [0.45, 0.9, -2.61]]}, {"site": "O5", "mean": -1.81, "tensor": [[-0.8, 0.05, 0], [0.09, -2.77, 1.17], [0.1, 1.46, -1.86]]}, {"site": "O6", "mean": -2.5, "tensor": [[-3.6, 1.01, -0.11], [1.36, -2.23, 0.66], [0.25, 0.51, -1.65]]}, {"site": "O7", "mean": -2.07, "tensor": [[-1.73, -0.58, -1.45], [-0.49, -1.52, -0.94], [-1.19, -0.95, -2.97]]}, {"site": "O8", "mean": -2.12, "tensor": [[-2.17, 0.57, 0.01], [0.42, -2.1, -0.52], [0.16, -0.35, -2.09]]}], "infrared_active_frequencies_cm-1": [80, 95, 100, 109, 117, 140, 152, 169, 186, 193, 198, 218, 249, 270, 293, 299, 307, 318, 335, 348, 354, 374, 420, 503, 528, 589, 657, 697, 776, 796, 823, 884, 912], "permittivity_that_each_adds": [0.23, 0.82, 0.59, 0.84, 0.6, 1.21, 0.63, 0.68, 0.21, 0.14, 0.16, 0.03, 0.17, 0.07, 0.3, 0.14, 0.56, 0.16, 0.34, 0.17, 0.03, 0.06, 0.12, 0.43, 0.2, 0.43, 0.01, 0.12, 0.15, 0.15, 0.19, 0.01, 0.08], "other_optical_frequencies_cm-1": [58, 77, 80, 82, 89, 100, 112, 115, 129, 141, 167, 182, 193, 209, 213, 232, 259, 262, 304, 324, 337, 347, 369, 372, 395, 439, 497, 533, 580, 652, 694, 762, 797, 819, 892, 925], "highest_polar_longitudinal_frequency_cm-1": 953}, "structure": {"cell": {"a": 7.235, "b": 7.453, "c": 7.653, "alpha": 115.33, "beta": 115.44, "gamma": 90.98}, "sites": [["La", "2i", 0.1797, 0.2823, 0.4537], ["Cu", "2i", 0.2252, 0.6914, -0.0341], ["W", "2i", 0.2703, 0.2999, 0.0312], ["W", "2i", 0.3565, 0.9002, 0.7074], ["O", "2i", 0.052, 0.3092, 0.0883], ["O", "2i", 0.1495, 0.9962, 0.8041], ["O", "2i", 0.1802, 0.6476, 0.5567], ["O", "2i", 0.1987, 0.371, 0.8189], ["O", "2i", 0.2942, 0.9856, 0.5136], ["O", "2i", 0.3883, 0.1683, 0.2531], ["O", "2i", 0.4611, 0.5292, 0.2636], ["O", "2i", 0.4814, 0.8261, 0.0116]], "relaxed_in": "r²SCAN", "starting_structure": "a measured one from the Crystallography Open Database"}, "ground_state": {"method": "r²SCAN", "program": "dft", "energy_above_hull_meV_per_atom": 13, "magnetic_order": "none"}, "notes_on_the_results": {"notes": ["The k-mesh may be coarse for the vibrations. It wasn't refined further, since a small error in their forces would change the static permittivity by under 4%.", "Of the 10.0 that the ions add to the mean permittivity, 1.21 comes from the vibration at 140 cm⁻¹ (kinetic energy 48% La, 26% O and 20% W), 0.84 from that at 109 cm⁻¹ (51% La, 23% W, 15% O and 11% Cu) and 0.82 from that at 95 cm⁻¹ (68% Cu and 20% W). The lowest vibration that adds 0.1 or more is at 80 cm⁻¹ (83% Cu), and adds 0.23. The polar vibrations' mean frequency, weighted by what each adds and taken over inverse squares, is 149 cm⁻¹.", "The lowest optical vibration's kinetic energy is 45% Cu, 38% W and 11% La, and the highest one's 95% O.", "The structure's symmetry forbids piezoelectricity."]}, "run_times": {"this_property": ["r²SCAN DFPT Γ-point phonons, permittivity and Born charges with their ground state (24 atoms, 48 k-points, further k-points of its own for the field's response): 2.7 min on 16 vCPUs (AMD EPYC)."]}}